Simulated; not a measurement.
{"material": "amorphous Pb₄₆W₄₀Te₁₄ oxide", "nominal_atomic_percent": {"O": 65.99, "Pb": 15.65, "Te": 4.76, "W": 13.61}, "how_its_cells_were_made": "The learned potential PET-MAD-S 1.6 cooled 6 melts of about 102 atoms (starting temperature 3900 to 4300 K) at 85 to 94 K/ps, with its pressure corrected to DFT's, to 45% of their starting temperature, and then to 300 K in a few ps. VASP, in r²SCAN+rVV10 without spin, then relaxed each glass's atoms and volume at 0 K. Springs kept the hot anions from pairing. So fast a quench leaves more disorder than a real glass has, and the composition may really crystallise or unmix.", "cell": "Number 5 of 5. One cell's values scatter about the glass's.", "atoms_in_the_cell": {"O": 64, "Pb": 15, "Te": 5, "W": 13}, "structure": {"method": "A learned potential's quench, last relaxed in r²SCAN+rVV10 by our DFT code.", "cubic_cell_side_angstrom": 11.865, "positions_angstrom": {"O": [[5.97, 2.47, 9.45], [6.94, 0.9, 11.55], [8.31, 7.68, 3.88], [5.75, 8.85, 3.28], [9.27, 3.12, 11.02], [3.76, 1.73, 7.95], [5.01, 1.59, 1.64], [6.96, 4.04, 1.81], [8.48, 10.07, 10.14], [9.87, 8.27, 8.45], [0.64, 0.13, 1.02], [10.78, 11.02, 8.57], [8.54, 3.39, 5.56], [0.29, 7.28, 6.83], [10.43, 1.84, 7.25], [4.89, 11.51, 3.57], [6.68, 2.01, 3.65], [11.04, 10.32, 2.45], [1.93, 9.92, 6.78], [10.97, 1.08, 10.6], [3.12, 9.1, 9.1], [3.01, 1.75, 3.39], [6.21, 9.0, 11.04], [4.79, 6.0, 8.04], [4.82, 3.73, 3.73], [1.73, 8.99, 2.64], [11.36, 9.66, 11.64], [2.82, 6.41, 2.47], [7.5, 6.61, 7.94], [5.52, 8.62, 8.26], [7.15, 7.39, 0.96], [10.37, 5.03, 7.52], [6.64, 0.86, 7.32], [7.79, 10.4, 7.66], [7.15, 5.17, 11.28], [9.97, 9.69, 6.17], [6.18, 6.09, 3.03], [6.56, 8.49, 5.83], [4.76, 1.5, 5.46], [0.24, 1.49, 4.3], [4.76, 5.75, 0.55], [4.22, 0.63, 11.09], [11.32, 7.33, 4.27], [1.71, 11.44, 10.4], [2.04, 2.99, 5.79], [0.97, 3.88, 2.95], [11.76, 3.4, 9.63], [10.85, 5.23, 11.73], [3.95, 8.52, 0.96], [11.13, 3.84, 5.41], [8.42, 3.35, 8.3], [1.72, 4.85, 11.6], [8.56, 9.74, 1.04], [2.02, 7.63, 11.44], [5.73, 3.65, 6.8], [3.76, 7.85, 6.38], [1.53, 5.53, 5.19], [0.45, 7.04, 1.27], [2.13, 2.1, 0.13], [5.92, 6.24, 5.51], [0.29, 6.64, 9.76], [9.09, 7.52, 11.08], [4.57, 10.74, 6.87], [3.04, 11.21, 1.31]], "Pb": [[8.48, 1.42, 9.73], [2.72, 0.78, 6.17], [4.31, 7.48, 10.48], [1.29, 11.28, 3.16], [10.32, 8.05, 2.3], [3.89, 4.8, 5.76], [6.17, 10.66, 9.29], [0.74, 5.2, 7.94], [9.01, 5.4, 9.86], [9.82, 7.1, 6.22], [0.27, 1.11, 8.65], [0.62, 9.22, 9.65], [5.3, 10.35, 1.5], [2.91, 3.95, 1.76], [6.63, 10.99, 5.68]], "Te": [[5.48, 2.01, 11.68], [11.12, 2.88, 11.32], [1.14, 7.34, 5.12], [6.73, 3.91, 3.74], [10.78, 11.13, 0.75]], "W": [[0.53, 6.12, 11.49], [6.47, 5.73, 0.95], [9.55, 9.91, 7.86], [0.68, 3.16, 4.57], [3.49, 9.33, 7.33], [4.77, 1.43, 3.6], [2.44, 0.37, 11.81], [5.49, 2.17, 7.74], [9.6, 3.4, 6.94], [2.37, 7.81, 1.51], [8.03, 8.89, 11.44], [5.96, 7.09, 7.28], [6.58, 7.58, 4.15]]}}, "density": {"method": "The volume that VASP's r²SCAN+rVV10 gave after the learned potential's quench.", "known_error": "It was 4% from the measured density (root mean square) in 45 oxide glasses and dense films.", "g_per_cm3": 7.12}, "thermal_conductivity": {"method": "Calculated by the harmonic theory of Allen and Feldman, in r²SCAN+rVV10 without spin, by our plane-wave PAW DFT code. That relaxed the cell's atoms again at its volume, to 0.003 eV/Å, and found its force constants by perturbation theory, at 500 eV and Γ. They were interpolated to 4×4×4 wavevectors, with the long-ranged forces of the Born charges. A mode's diffusivity sums its couplings to the others by the heat flux, and we gave that sum's delta function a Gaussian's standard deviation of 0.87 meV, which is four spacings of the lower half of the modes. The modes have Bose–Einstein statistics, and the structure is frozen at every temperature. Anharmonicity, the long free paths of sound waves, any electrons' heat and a film's interfaces are left out.", "known_error": "It usually reads low, and it failed its check on films. For about 55 bulk oxide glasses at room temperature, it gave a median 0.8 of the measured value, and 0.65 to 1.1 for eight in ten. About a quarter of those were measured as diffusivities, which we multiplied by our own heat capacities. For 19 oxide and nitride films the median was 0.8 too, but that range was 0.5 to 1.6, and it predicted the changes between one laboratory's films no better than assuming none. In–Zn and In–Ga–Zn oxides read 0.45 to 0.75, and no oxide of Hf or Zr could be checked. Other temperatures are nearly unchecked, and the cold values can be much lower still, as Si₃N₄'s was at 100 K.", "at_300_k_w_per_m_k": 0.386, "along_x_y_and_z_at_300_k_w_per_m_k": [0.359, 0.369, 0.43], "by_temperature_w_per_m_k": {"100 K": 0.248, "150 K": 0.302, "200 K": 0.338, "250 K": 0.366, "300 K": 0.386, "400 K": 0.414, "500 K": 0.431, "600 K": 0.441}}, "dielectric_response": {"method": "Perturbation theory in r²SCAN+rVV10 by our DFT code, on a shifted 2×2×2 mesh, with the ions' part from the harmonic modes at Γ. One soft mode can dominate that part in a cell.", "known_error": "These weren't themselves checked against measurements. In 356 oxide cells both constants were a median 2% above those of a method in VASP, whose static constant erred by about 25% against measured oxides. That one was 1.6 to 1.8 times too high for five of nine films with much La or Zr, and only 0.4 to 0.6 of the four highest measured constants, those of Nb₂O₅, SrTa₂O₆, LaLuO₃ and a bismuth borate.", "electronic_dielectric_constant": 4.08, "static_dielectric_constant": 19.4, "mean_born_charges_e": {"O": -2.08, "Pb": 3.33, "Te": 3.85, "W": 4.94}}, "notes_on_the_results": {"remarks": ["One melt gave no relaxation. The relaxation stalled."]}, "run_times": ["r²SCAN+rVV10 relaxation, perturbation theory with a field and Allen–Feldman sums in our DFT code (97 atoms): 753 s on 16 vCPUs (AMD EPYC)."]}